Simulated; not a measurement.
{"formula": "C16H14N4O3S", "space_group": "P-1", "property": "electric field gradients and quadrupole couplings", "method": {"name": "r²SCAN+rVV10", "program": "dft", "known_error": "In our tests on 74 crystals, 83 quadrupole couplings of various elements lay typically 10% from the measured ones, and within 25% four times in five, though small ones can be far off."}, "notes": ["The gradients are for atoms at rest. Vzz is the tensor's principal value of largest size. A coupling is the size of eQVzz/h, for the isotope's tabulated quadrupole moment Q (Stone, IAEA, INDC(NDS)-0833, 2021). A site's number counts its element's sites in the structure's order.", "Our tests had no ²H, and no ¹⁴N in a molecule. Where water or a CH₃, NH₃ or NH₄ group turns, a measured coupling is an average, and can be far smaller."], "caution": "Some of these results are doubtful; see the notes after them.", "values": {"sites": {"C1": {"Vzz_1e21_V_per_m2": 2.25, "asymmetry": 0.25}, "C2": {"Vzz_1e21_V_per_m2": 4.72, "asymmetry": 0.13}, "C3": {"Vzz_1e21_V_per_m2": -3.6, "asymmetry": 0.03}, "C4": {"Vzz_1e21_V_per_m2": 2.76, "asymmetry": 0.22}, "C5": {"Vzz_1e21_V_per_m2": 1.98, "asymmetry": 0.26}, "C6": {"Vzz_1e21_V_per_m2": -1.58, "asymmetry": 0.86}, "C7": {"Vzz_1e21_V_per_m2": 3.27, "asymmetry": 0.23}, "C8": {"Vzz_1e21_V_per_m2": 3.06, "asymmetry": 0.09}, "C9": {"Vzz_1e21_V_per_m2": 2.87, "asymmetry": 0.09}, "C10": {"Vzz_1e21_V_per_m2": -3.08, "asymmetry": 0.73}, "C11": {"Vzz_1e21_V_per_m2": -2.44, "asymmetry": 0.17}, "C12": {"Vzz_1e21_V_per_m2": -1.24, "asymmetry": 0.87}, "C13": {"Vzz_1e21_V_per_m2": 3.01, "asymmetry": 0.52}, "C14": {"Vzz_1e21_V_per_m2": 3.66, "asymmetry": 0.31}, "C15": {"Vzz_1e21_V_per_m2": 3.36, "asymmetry": 0.37}, "C16": {"Vzz_1e21_V_per_m2": 3.0, "asymmetry": 0.1}, "H1": {"Vzz_1e21_V_per_m2": 2.79, "asymmetry": 0.09, "isotope": "2H", "quadrupole_coupling_size_MHz": 0.193, "highest_NQR_line_MHz": 0.149}, "H2": {"Vzz_1e21_V_per_m2": 2.84, "asymmetry": 0.07, "isotope": "2H", "quadrupole_coupling_size_MHz": 0.196, "highest_NQR_line_MHz": 0.151}, "H3": {"Vzz_1e21_V_per_m2": 2.73, "asymmetry": 0.08, "isotope": "2H", "quadrupole_coupling_size_MHz": 0.189, "highest_NQR_line_MHz": 0.146}, "H4": {"Vzz_1e21_V_per_m2": 2.88, "asymmetry": 0.08, "isotope": "2H", "quadrupole_coupling_size_MHz": 0.199, "highest_NQR_line_MHz": 0.153}, "H5": {"Vzz_1e21_V_per_m2": 3.48, "asymmetry": 0.15, "isotope": "2H", "quadrupole_coupling_size_MHz": 0.24, "highest_NQR_line_MHz": 0.19}, "H6": {"Vzz_1e21_V_per_m2": 2.85, "asymmetry": 0.03, "isotope": "2H", "quadrupole_coupling_size_MHz": 0.197, "highest_NQR_line_MHz": 0.15}, "H7": {"Vzz_1e21_V_per_m2": 2.63, "asymmetry": 0.08, "isotope": "2H", "quadrupole_coupling_size_MHz": 0.182, "highest_NQR_line_MHz": 0.14}, "H8": {"Vzz_1e21_V_per_m2": 2.93, "asymmetry": 0.1, "isotope": "2H", "quadrupole_coupling_size_MHz": 0.203, "highest_NQR_line_MHz": 0.157}, "H9": {"Vzz_1e21_V_per_m2": 2.81, "asymmetry": 0.07, "isotope": "2H", "quadrupole_coupling_size_MHz": 0.194, "highest_NQR_line_MHz": 0.149}, "H10": {"Vzz_1e21_V_per_m2": 2.84, "asymmetry": 0.06, "isotope": "2H", "quadrupole_coupling_size_MHz": 0.196, "highest_NQR_line_MHz": 0.15}, "H11": {"Vzz_1e21_V_per_m2": 2.7, "asymmetry": 0.04, "isotope": "2H", "quadrupole_coupling_size_MHz": 0.187, "highest_NQR_line_MHz": 0.142}, "H12": {"Vzz_1e21_V_per_m2": 2.73, "asymmetry": 0.04, "isotope": "2H", "quadrupole_coupling_size_MHz": 0.189, "highest_NQR_line_MHz": 0.143}, "H13": {"Vzz_1e21_V_per_m2": 2.67, "asymmetry": 0.04, "isotope": "2H", "quadrupole_coupling_size_MHz": 0.185, "highest_NQR_line_MHz": 0.14}, "H14": {"Vzz_1e21_V_per_m2": 2.77, "asymmetry": 0.07, "isotope": "2H", "quadrupole_coupling_size_MHz": 0.191, "highest_NQR_line_MHz": 0.147}, "O1": {"Vzz_1e21_V_per_m2": 17.0, "asymmetry": 0.69, "isotope": "17O", "quadrupole_coupling_size_MHz": 10.6, "highest_NQR_line_MHz": 2.94}, "O2": {"Vzz_1e21_V_per_m2": -22.1, "asymmetry": 0.67, "isotope": "17O", "quadrupole_coupling_size_MHz": 13.7, "highest_NQR_line_MHz": 3.83}, "O3": {"Vzz_1e21_V_per_m2": -21.7, "asymmetry": 0.73, "isotope": "17O", "quadrupole_coupling_size_MHz": 13.4, "highest_NQR_line_MHz": 3.72}, "N1": {"Vzz_1e21_V_per_m2": -6.39, "asymmetry": 0.12, "Vzz_axis": "at 88° to the line to its nearest atom, an H", "isotope": "14N", "quadrupole_coupling_size_MHz": 3.16, "highest_NQR_line_MHz": 2.46}, "N2": {"Vzz_1e21_V_per_m2": -2.6, "asymmetry": 0.07, "Vzz_axis": "at 61° to its shortest bond (to O)", "isotope": "14N", "quadrupole_coupling_size_MHz": 1.28, "highest_NQR_line_MHz": 0.985}, "N3": {"Vzz_1e21_V_per_m2": -8.48, "asymmetry": 0.67, "Vzz_axis": "at 40° to its shortest bond (to C)", "isotope": "14N", "quadrupole_coupling_size_MHz": 4.19, "highest_NQR_line_MHz": 3.84}, "N4": {"Vzz_1e21_V_per_m2": -8.55, "asymmetry": 0.7, "Vzz_axis": "at 42° to its shortest bond (to C)", "isotope": "14N", "quadrupole_coupling_size_MHz": 4.23, "highest_NQR_line_MHz": 3.91}, "S": {"Vzz_1e21_V_per_m2": -23.9, "asymmetry": 0.74, "isotope": "33S", "quadrupole_coupling_size_MHz": 40.2, "highest_NQR_line_MHz": 21.8}}}, "structure": {"cell": {"a": 7.515, "b": 8.007, "c": 14.161, "alpha": 93.78, "beta": 105.31, "gamma": 114.81}, "sites": [["C", "2i", 0.1727, 0.0817, 0.2589], ["C", "2i", 0.161, 0.6321, 0.1852], ["C", "2i", 0.1853, 0.9138, 0.2677], ["C", "2i", 0.2077, 0.2034, 0.3429], ["C", "2i", 0.2314, 0.8683, 0.3618], ["C", "2i", 0.2536, 0.1598, 0.4378], ["C", "2i", 0.2347, 0.0043, 0.9756], ["C", "2i", 0.2642, 0.991, 0.4457], ["C", "2i", 0.2518, 0.8607, 0.9247], ["C", "2i", 0.2813, 0.1706, 0.9406], ["C", "2i", 0.2905, 0.2872, 0.5263], ["C", "2i", 0.2856, 0.509, 0.6212], ["C", "2i", 0.3174, 0.8847, 0.8408], ["C", "2i", 0.3438, 0.1974, 0.8565], ["C", "2i", 0.3491, 0.7331, 0.7908], ["C", "2i", 0.3615, 0.0532, 0.807], ["H", "2i", 0.1349, 0.5707, 0.1091], ["H", "2i", -0.1372, 0.8842, 0.8142], ["H", "2i", 0.0397, 0.5386, 0.2127], ["H", "2i", 0.2043, 0.3357, 0.3342], ["H", "2i", 0.1382, 0.4452, 0.4627], ["H", "2i", 0.1862, 0.9868, 0.0413], ["H", "2i", 0.3117, 0.6528, 0.233], ["H", "2i", 0.2478, 0.7416, 0.37], ["H", "2i", 0.2182, 0.7307, 0.9515], ["H", "2i", 0.3009, 0.9572, 0.519], ["H", "2i", 0.2836, 0.6022, 0.8164], ["H", "2i", 0.3775, 0.3273, 0.8296], ["H", "2i", 0.4865, 0.2253, 0.1957], ["H", "2i", 0.5919, 0.9273, 0.2593], ["O", "2i", 0.1527, 0.8065, 0.181], ["O", "2i", 0.2253, 0.3036, 0.0723], ["O", "2i", 0.2819, 0.46, 0.9558], ["N", "2i", 0.2273, 0.425, 0.5238], ["N", "2i", 0.2616, 0.3213, -0.0071], ["N", "2i", 0.3855, 0.2918, 0.6196], ["N", "2i", 0.3819, 0.4323, 0.6801], ["S", "2i", 0.2314, 0.6902, 0.6555]], "relaxed_in": "r²SCAN+rVV10", "starting_structure": "a measured one from the Crystallography Open Database"}, "ground_state": {"method": "r²SCAN+rVV10", "program": "dft", "energy_above_hull_meV_per_atom": 328, "magnetic_order": "none"}, "notes_on_the_results": {"notes": ["By Löwdin's projections, N1's p orbital along the axis of Vzz holds 1.55 electrons, and the two across it 1.24 each on average; N3's p orbital along the axis of Vzz holds 1.53 electrons, and the two across it 1.13 each on average; N4's p orbital along the axis of Vzz holds 1.54 electrons, and the two across it 1.12 each on average. These counts move charge from anions to cations, so they compare only between sites with like neighbours, and to about 0.03 electron. In our tests such counts followed large changes of a gradient, but not always those of about 10%.", "Where the asymmetry is near 1, Vzz's sign and axis say little.", "The remaining notes are on the crystal's structure and ground state.", "The crystal's relaxation moved far from the starting structure.", "Its volume ends 6% smaller and its cell's c ends 13% longer than in the measured structure from which it began. The calculation leaves out thermal and zero-point expansion.", "In our tests on crystals of molecules, so narrow a gap in r²SCAN+rVV10 was typically 25 to 40% narrower than HSE06's, which may itself be too narrow."]}, "run_times": {"this_property": ["r²SCAN+rVV10 single point with electric field gradients (76 atoms, 75 k-points): 61 s on 16 vCPUs (Intel Xeon).", "r²SCAN+rVV10 single point (76 atoms, 75 k-points): 98 s on 16 vCPUs (Intel Xeon).", "Together these used 42 vCPU-minutes."]}}